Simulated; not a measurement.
{"formula": "CuZnPu2O8", "space_group": "Cmmm", "property": "electric field gradients and quadrupole couplings", "method": {"name": "r²SCAN+U (U = 1 eV on Pu)", "program": "dft", "known_error": "In our tests on 74 crystals, none a known magnet or with a U, 83 quadrupole couplings lay typically 10% from the measured ones, but small ones can be far off, and in four salts with nearly degenerate d orbitals Fe's Mössbauer splittings were mostly 1.6 to 3 times too large."}, "notes": ["The gradients are for atoms at rest. Vzz is the tensor's principal value of largest size. A coupling is the size of eQVzz/h, for the isotope's tabulated quadrupole moment Q (Stone, IAEA, INDC(NDS)-0833, 2021). A site's number counts its element's sites in the structure's order.", "Spin–orbit coupling is left out, which can move the gradients at and beside Pu. In our tests it moved some heavy elements' by next to nothing, and Bi's in Bi₂Se₃ by over half.", "The gradients are those of the magnetic state, whose order, uneven filling of the orbitals or slight distortion can give a site a gradient or an asymmetry that the structure's symmetry forbids. Where it makes a site's atoms differ, the largest is given. An NQR line leaves out the hyperfine field of that order, which would split it.", "The remaining notes are on the crystal's structure and ground state.", "r²SCAN+U can choose the wrong magnetic order, or give one to a crystal that really has none."], "caution": "Some of these results are doubtful; see the notes after them.", "structure": {"cell": {"a": 6.352, "b": 6.518, "c": 7.065}, "sites": [["Cu", "2a", 0, 0, 0], ["Zn", "2d", 0, 0, 0.5], ["Pu", "4l", 0, 0.5, 0.2492], ["O", "4g", 0.2937, 0, 0], ["O", "4h", 0.2976, 0, 0.5], ["O", "8n", 0, 0.2124, 0.2479]], "relaxed_in": "r²SCAN+U (U = 1 eV on Pu)", "starting_structure": "a calculated one from the Alexandria database"}, "values": {"sites": {"Cu": {"Vzz_1e21_V_per_m2": 12.4, "asymmetry": 0.35, "Vzz_axis": "along a (towards a neighbouring O)", "isotope": "63Cu", "quadrupole_coupling_size_MHz": 66.0, "highest_NQR_line_MHz": 33.7}, "Zn": {"Vzz_1e21_V_per_m2": -12.6, "asymmetry": 0.15, "isotope": "67Zn", "quadrupole_coupling_size_MHz": 37.1, "highest_NQR_line_MHz": 11.1}, "Pu": {"Vzz_1e21_V_per_m2": null}, "O1": {"Vzz_1e21_V_per_m2": -6.39, "asymmetry": 0.82, "isotope": "17O", "quadrupole_coupling_size_MHz": 3.96, "highest_NQR_line_MHz": 1.08}, "O2": {"Vzz_1e21_V_per_m2": -6.03, "asymmetry": 0.58, "isotope": "17O", "quadrupole_coupling_size_MHz": 3.73, "highest_NQR_line_MHz": 1.06}, "O3": {"Vzz_1e21_V_per_m2": 5.22, "asymmetry": 0.57, "isotope": "17O", "quadrupole_coupling_size_MHz": 3.23, "highest_NQR_line_MHz": 0.918}}}, "ground_state": {"method": "r²SCAN+U", "program": "dft", "energy_above_hull_meV_per_atom": 143, "magnetic_order": "antiferromagnetic"}, "notes_on_the_results": {"notes": ["In 10²¹ V/m², Vzz comes out as −90.8 (asymmetry 0.48) at Pu. That isn't given as a value, since the f shell may be partly filled, and this calculation can't be relied on for which of its orbitals are filled.", "By Löwdin's projections, Cu's d orbitals hold 9.25 electrons, and dxy + dx²−y² − (dxz + dyz)/2 − dz² is +0.61, with z along the axis of Vzz. These counts move charge from anions to cations, so they compare only between sites with like neighbours, and to about 0.03 electron. A positive imbalance makes Vzz more positive, but uneven p orbitals, which aren't counted, often outweigh it.", "Where the asymmetry is near 1, Vzz's sign and axis say little.", "The remaining notes are on the crystal's structure and ground state.", "The ground state's moments on plutonium are the spins alone, without the orbital moments that spin–orbit coupling brings. The real moments on plutonium, and their order, may be quite different, or they may vanish.", "An order of the f orbitals strains the crystal by up to 0.9% and shifts atoms by up to 0.09 Å, which is averaged out in the structure that is given.", "The electrons with a U may settle in several states, and this is the lowest that a search found in this cell.", "The crystal has moments on Cu, which has no U, and in our tests on such compounds the gap in r²SCAN+U was typically a third of HSE06's."]}, "run_times": {"this_property": ["r²SCAN+U single point with electric field gradients (24 atoms, 128 k-points, spin-polarised): 51 s on 16 vCPUs (AMD EPYC).", "r²SCAN+U single point (24 atoms, 128 k-points, spin-polarised): 51 s on 16 vCPUs (AMD EPYC).", "Together these used 27 vCPU-minutes."]}}